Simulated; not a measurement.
{"formula": "Y3CuSnS7", "space_group": "P6_3", "property": "surface energy and band edges", "of": {"face": "(1 0 -1 1)", "terminations": ["S, with Y at 0.62 Å beneath it as cut", "S, with half a plane of S at 0.14 Å and Cu at 0.89 Å beneath it as cut"]}, "method": {"name": "r²SCAN on a slab", "program": "dft"}, "notes": ["The cut isn't flat, but goes round some atoms.", "The cut breaks 9.8 Y–S (2.72 to 3.16 Å) and 1.0 Sn–S (2.38 Å) bonds per nm², besides 1.0 Y–Cu (3.13 Å) contacts, for the two new faces together.", "The slab's two sides differ, so its energy and stress are their means, and any pair of numbers is in the order of the terminations.", "The slab is bare and stoichiometric. A learned potential (PET-OMat) chose its cut.", "The values leave out spin–orbit coupling.", "The remaining notes are on the crystal's structure and ground state.", "r²SCAN puts Cu's and Ag's filled d levels too high, so such a compound's gap is typically 0.6 to 1.1 eV too narrow, and can close."], "caution": "Some of these results are doubtful; see the notes after them.", "structure": {"cell": {"a": 9.736, "c": 6.259}, "sites": [["Y", "6c", 0.1526, 0.3602, 0], ["Cu", "2a", 0, 0, 0.3847], ["Sn", "2b", "1/3", "2/3", 0.5648], ["S", "2b", "1/3", "2/3", 0.184], ["S", "6c", 0.0831, 0.5612, 0.7449], ["S", "6c", 0.1161, 0.2607, 0.4173]], "relaxed_in": "r²SCAN", "starting_structure": "a calculated one from the Materials Project", "slab": {"atoms": 96, "thickness_A": 20.1, "surface_cell": {"a": 9.74, "b": 11.57, "gamma": 65.1}}}, "values": {"mean_surface_energy_J_per_m2": null, "ionisation_energy_eV": null, "electron_affinity_eV": null}, "ground_state": {"method": "r²SCAN", "program": "dft", "energy_above_hull_meV_per_atom": 15, "magnetic_order": "none"}, "notes_on_the_results": {"notes": ["As cut, the slab has an electric field inside, from a polar cut or from charge that passes between its sides, and it wasn't relaxed. Another termination of this face needn't have one. Such a field tilts a slab's levels, and makes its energy depend on its thickness. So its figures are unreliable, and none is given as a value."], "on_the_method": {"known_error": "None applies, since it gives no value."}}, "run_times": {"this_property": ["The learned potential PET-OMat, first guess at the structure, which DFT may not use (24 atoms): 10 s on 4 vCPUs (AMD EPYC).", "The learned potential PET-OMat, screening and relaxations of candidate slabs, 5 runs (at most 128 atoms): from 74 s (1 face) to 7.8 min (13 faces) on 16 vCPUs, summing to 14 min.", "r²SCAN relaxation in a fixed cell, 8 runs (cell with vacuum): from 17 s (48 atoms, 6 k-points, 6 steps) to 2.3 min (120 atoms, 3 k-points, 8 steps) on 16 vCPUs, summing to 9.3 min.", "r²SCAN single point, 25 runs: from 15 s (72 atoms, 2 k-points, cell with vacuum) to 20 min (144 atoms, 24 k-points, cell with vacuum) on 16 vCPUs, summing to 88 min.", "r²SCAN single point, 7 runs: from 29 s (24 atoms, 36 k-points) to 67 s (24 atoms, 42 k-points) on 4 vCPUs (Intel Xeon), summing to 5.9 min.", "r²SCAN single point with band energies, 4 runs (bands at 14 k-points, cell with vacuum): from 2.5 min (72 atoms, 12 k-points) to 7.9 min (120 atoms, 8 k-points) on 16 vCPUs (Intel Xeon), summing to 20 min.", "r²SCAN single point with band energies (24 atoms, 36 k-points, bands at 1 k-point): 27 s on 4 vCPUs (Intel Xeon).", "HSE06 single point with band energies (24 atoms, 36 k-points, bands at 2 k-points): 65 s on 16 vCPUs (AMD EPYC).", "HSE06 single point, 4 runs (cell with vacuum): from 79 s (48 atoms, 4 k-points) to 2.3 min (72 atoms, 2 k-points) on 16 vCPUs (Intel Xeon), summing to 7.2 min.", "Together these used 38 vCPU-hours.", "These runs were for 9 cuts of its faces together."]}}